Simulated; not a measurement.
{"formula": "Zn2Al2S5", "space_group": "P2_1", "property": "Seebeck coefficient against doping and temperature", "of": {"carriers": "holes"}, "method": {"name": "Boltzmann equation at a constant relaxation time, on HSE06's bands with spin–orbit coupling, as our own script fitted them to its levels and r²SCAN's", "program": "The DFT code and BoltzTraP2 26.3.1", "known_error": "In our only tests with gaps over 1 eV in r²SCAN, on three oxides and TiCoSb, whose gaps reach 2.2 eV, it fell short of all 14 measured coefficients, typically by a third."}, "notes": ["BoltzTraP2 interpolated the bands from 168 k-points that symmetry leaves distinct, and misses further points near the edges by about 4 meV.", "Each mass is that of one parabolic band with as many holes and the same conductivity or Seebeck coefficient.", "The values without an axis are for grains of all orientations side by side. In so low a symmetry the axes are the conductivity's principal ones, which are found anew at each doping and temperature.", "While one sign of carrier conducts, the coefficient depends on how the relaxation time changes with energy, and not on its length. The second set of values has scattering in proportion to the density of states, which in doped crystals missed measurements by more, nearly always falling short, and sometimes had the wrong sign.", "Doping only moves the Fermi level in the static crystal's bands, which is crude at 10²¹ per cm³. Phonon drag and polarons are left out, and whether the crystal can be so doped or so heated isn't calculated.", "The remaining notes are on the crystal's structure and ground state.", "The gap in r²SCAN is typically 20 to 30% too narrow, by our tests."], "caution": "Some of these results are doubtful; see the notes after them.", "values": {"net_doping_per_cm3": [1e+18, 1e+19, 1e+20, 1e+21], "seebeck_coefficient_microvolt_per_K": {"300 K": [580, 383, 198, 73], "600 K": [692, 494, 300, 135], "900 K": [756, 558, 362, 178]}, "seebeck_coefficient_with_scattering_by_density_of_states_microvolt_per_K": {"300 K": [506, 310, 131, 6], "600 K": [610, 413, 219, 53], "900 K": [675, 477, 281, 100]}, "seebeck_coefficient_by_axis_microvolt_per_K": {"best conducting": {"300 K": [562, 365, 178, 51], "600 K": [664, 466, 272, 109], "900 K": [730, 532, 336, 157]}, "second": {"300 K": [621, 424, 238, 104], "600 K": [737, 539, 343, 164], "900 K": [786, 588, 390, 198]}, "third": {"300 K": [610, 413, 223, 72], "600 K": [710, 512, 316, 140], "900 K": [769, 571, 374, 188]}}, "conductivity_over_relaxation_time_1e18_per_ohm_m_s": {"300 K": [0.017, 0.17, 1.6, 10], "600 K": [0.012, 0.12, 1.1, 8.5], "900 K": [0.0082, 0.082, 0.81, 6.8]}, "conductivity_over_relaxation_time_by_axis_1e18_per_ohm_m_s": {"best conducting": {"300 K": [0.035, 0.34, 3.0, 15], "600 K": [0.019, 0.19, 1.8, 12], "900 K": [0.012, 0.12, 1.2, 8.9]}, "second": {"300 K": [0.01, 0.1, 1.1, 11], "600 K": [0.01, 0.1, 1.0, 9.6], "900 K": [0.0086, 0.086, 0.86, 8.0]}, "third": {"300 K": [0.0065, 0.065, 0.65, 4.9], "600 K": [0.0053, 0.052, 0.51, 4.2], "900 K": [0.004, 0.04, 0.39, 3.4]}}, "fermi_level_below_the_valence_band_top_eV": {"300 K": [-0.11, -0.05, 0.02, 0.13], "600 K": [-0.29, -0.17, -0.05, 0.1], "900 K": [-0.51, -0.33, -0.15, 0.05]}, "conductivity_mass_in_electron_masses": {"300 K": [1.6, 1.6, 1.8, 2.7], "600 K": [2.4, 2.5, 2.5, 3.3], "900 K": [3.4, 3.4, 3.5, 4.2]}, "seebeck_mass_in_electron_masses": {"300 K": [2.0, 2.0, 2.0, 2.5], "600 K": [2.3, 2.3, 2.4, 2.6], "900 K": [2.6, 2.6, 2.6, 2.6]}, "highest_power_factor_over_relaxation_time_1e10_W_per_m_K2_s": {"300 K": 6.6, "600 K": 16, "900 K": 22}, "doping_at_that_power_factor_per_cm3": {"300 K": 2e+20, "600 K": 7e+20, "900 K": 1e+21}, "seebeck_coefficient_at_that_power_factor_microvolt_per_K": {"300 K": 145, "600 K": 156, "900 K": 178}, "gap_of_these_bands_eV": 4.26}, "structure": {"cell": {"a": 6.508, "b": 6.148, "c": 9.895, "beta": 109.16}, "sites": [["Zn", "2a", 0.0304, 0, 0.3893], ["Zn", "2a", 0.2388, 0.9863, 0.8077], ["Al", "2a", 0.1614, 0.4996, -0.0001], ["Al", "2a", 0.3712, 0.4972, 0.3968], ["S", "2a", 0.0406, 0.6156, 0.4009], ["S", "2a", 0.1639, 0.1299, 0.0037], ["S", "2a", 0.2433, 0.6119, 0.8091], ["S", "2a", 0.3758, 0.1286, 0.4057], ["S", "2a", 0.4276, 0.6228, 0.1983]], "relaxed_in": "r²SCAN", "starting_structure": "a calculated one from the Materials Project"}, "ground_state": {"method": "r²SCAN", "program": "dft", "energy_above_hull_meV_per_atom": 15, "magnetic_order": "none"}, "notes_on_the_results": {"notes": ["The bands are r²SCAN's, corrected by a fit to HSE06's own levels at 36 k-points. Near the edges the fit misses a point that is left out of it by about 2 meV, on average.", "The bands have a gap of 4.26 eV, against a gap of 3.71 eV in r²SCAN with spin–orbit coupling.", "Within 0.3 eV of their top, the valence bands have maxima at Γ (one valley), at Γ (one valley, 0.10 eV lower), at the zone-boundary point k = (0, 0, 0.5) (one valley, in one spin–orbit branch, 0.14 eV lower), at Γ (one valley, 0.16 eV lower) and further off at other points. Here k is in the reciprocal axes of the conventional cell. Valleys with a barrier of under 15 meV between them count as one. Where the coupling parts the spins, a valley that is named for a point may lie beside it.", "The highest power factor is sought among the dopings of 10¹⁷ to 10²¹ per cm³ that give the coefficient the carriers' own sign, and leave the Fermi level within 0.5 eV of the gap. At 900 K it is still rising at one of those limits."]}, "run_times": {"this_property": ["r²SCAN+SOC single point with band energies, 6 runs (18 atoms, 24 k-points): from 14 s (bands at 6 k-points) to 58 s (bands at 65 k-points) on 16 vCPUs (AMD EPYC), summing to 3.6 min.", "Gaussian-process model of a hybrid's correction to the bands, 3 runs: 2 s each on 4 vCPUs (Intel Xeon), summing to 6 s.", "HSE06+SOC single point with band energies, 2 runs (18 atoms, 12 k-points, light settings): 3.7 min (bands at 12 k-points) and 5.7 min (bands at 18 k-points) on 16 vCPUs (AMD EPYC).", "BoltzTraP2, band interpolation and Boltzmann transport (18 atoms, 28 bands, 168 irreducible k-points): 5 s on 4 vCPUs (Intel Xeon).", "BoltzTraP2, band interpolation and search for valleys (18 atoms, 28 bands, 168 irreducible k-points): 2 s on 4 vCPUs (Intel Xeon).", "Together these used 3.5 vCPU-hours."]}}